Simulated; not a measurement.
{"formula": "TaPt3", "space_group": "Pmmn", "property": "vacancy", "of": {"defect": "Ta vacancy", "charge": 0}, "method": {"name": "r²SCAN supercell, relaxed in a fixed cell", "program": "dft", "known_error": "In 25 pure metals the vacancy's energy was 0.3 eV from the measured one on average and up to 1.1 eV off; no alloy or metallic compound was checked, and of magnetic compounds only two oxides, whose O vacancies were 0.3 and 0.9 eV too high."}, "notes": ["It is in a supercell of 64 atoms that repeats every 10.7 Å.", "In the compound the chemical potential of Ta is at most its element's, and wherever it is lower, the vacancy costs less by as much.", "The values leave out spin–orbit coupling."], "structure": {"origin_choice": 2, "cell": {"a": 4.584, "b": 5.563, "c": 4.892}, "sites": [["Ta", "2a", 0.25, 0.25, 0.1596], ["Pt", "2b", 0.25, 0.75, 0.1581], ["Pt", "4e", 0.25, -0.0001, 0.6658]], "relaxed_in": "r²SCAN", "starting_structure": "a measured one from the Crystallography Open Database"}, "values": {"formation_energy_with_its_atom_put_in_its_element_eV": 3.99, "the_same_with_no_atom_moved_eV": 4.15, "element_as": "bcc Ta (space group Im-3m)", "change_of_net_moment_muB": 0.0}, "ground_state": {"method": "r²SCAN", "program": "dft", "energy_above_hull_meV_per_atom": 0, "magnetic_order": "none"}, "notes_on_the_results": {"notes": ["Relaxing moves the nearest atoms: 12 Pt by under 0.01 Å on average.", "A learned potential (PET-OMat) gave DFT its first guess, and found no other low minimum by pushing the atoms around this vacancy."]}, "run_times": {"this_property": ["The learned potential PET-OMat, relaxations of a supercell with a vacancy (63 atoms, 1 defect position): 34 s on 16 vCPUs (AMD EPYC).", "r²SCAN relaxation in a fixed cell, 2 runs (16 k-points): 57 s (64 atoms, 4 steps) and 81 s (63 atoms, 5 steps) on 16 vCPUs (AMD EPYC).", "r²SCAN single point, 5 runs: from 13 s (8 atoms, 1,512 k-points) to 3.5 min (63 atoms, 189 k-points) on 16 vCPUs (AMD EPYC), summing to 7.1 min.", "r²SCAN single point (8 atoms, 128 k-points): 8 s on 4 vCPUs (AMD EPYC).", "Together these used 2.7 vCPU-hours.", "Its runs, timed or not, include those on the perfect crystal, but not any shared ones behind its element's energy."]}}